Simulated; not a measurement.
{"formula": "MgWO4", "space_group": "P2/c", "property": "relaxed structure and ground state", "method": {"name": "PBE0", "program": "dft", "in_general": "The crystal is relaxed with density functional theory in a plane-wave PAW code, using PBE0, a hybrid functional with a quarter of exact exchange, with spin. DFT starts from a learned potential's guess (PET-MAD or PET-OMat) where that lies near the starting structure, and from the starting structure too where the guess goes far. A few collinear magnetic orders are tried wherever a moment survives, and the relaxation keeps the starting symmetry unless such an order lowers it. All this is at 0 K, for perfectly ordered crystals, without zero-point energy, spin–orbit coupling, a Hubbard U or long-range dispersion forces. Here r²SCAN relaxes each crystal first and searches its magnetic orders. PBE0 then relaxes it again on a coarser k-mesh, and its energy is corrected to the usual mesh by the change that r²SCAN shows between the two. In HSE06, where we tested it, that leaves an error of about 2 meV per atom in an insulator, and up to 20 in a metal. Where both functionals give a crystal no moments and a gap of over 0.15 eV, and r²SCAN shows that the coarser mesh displaces its structure, that is corrected in the same way."}, "structure": {"cell": {"a": 4.691, "b": 5.685, "c": 4.918, "beta": 90.67}, "sites": [["Mg", "2e", 0, 0.1728, 0.25], ["W", "2f", 0.5, 0.6818, 0.25], ["O", "4g", 0.2438, 0.1245, 0.6008], ["O", "4g", 0.2856, 0.3928, 0.0627]], "relaxed_in": "PBE0", "starting_structure": "a measured one from the Crystallography Open Database", "before_relaxation": {"space_group": "P2/c", "cell": {"a": 4.695, "b": 5.683, "c": 4.937, "beta": 90.93}, "sites": [["Mg", "2e", 0, 0.175, 0.25], ["W", "2f", 0.5, 0.6818, 0.25], ["O", "4g", 0.245, 0.123, 0.599], ["O", "4g", 0.28, 0.394, 0.065]]}}, "values": {"volume_Å3_per_atom": 10.93, "density_g_per_cm3": 6.89, "formation_energy_eV_per_atom": -2.464, "band_gap_eV": 5.72, "least_direct_gap_eV": 5.8, "magnetic_order": "none"}, "measured": ["Measured at an unlisted temperature: a = 4.695 Å, b = 5.683 Å, c = 4.937 Å and β = 90.93° (Zeitschrift für Kristallographie 207, 193, 1993; COD 9013903). The relaxed volume is 0.4% smaller. In the measured cell, the relaxed fractional coordinates put every atom within 0.03 Å of its measured place."], "notes_on_the_results": {"notes": ["Relaxed MgWO₄: space group P2/c, 12 atoms in the primitive cell, 10.93 Å³ per atom, 6.89 g/cm³", "Neighbours: Mg has 6 O (2 at 2.06, 2 at 2.08 and 2 at 2.17 Å) [MgO₆ octahedron, angles 78 to 105°]. W has 6 O (2 at 1.78, 2 at 1.90 and 2 at 2.13 Å) [WO₆ octahedron, uneven bonds, angles 74 to 104°]. O1 has 1 W at 1.78 Å and 2 Mg at 2.08 and 2.17 Å. O2 has 2 W at 1.90 and 2.13 Å and 1 Mg at 2.06 Å. The shortest Mg–Mg distance is 3.15 Å, W–W 3.21 Å and Mg–W 3.48 Å.", "Formation energy: −2.464 eV per atom, from hcp Mg (space group P6_3/mmc), bcc W (space group Im-3m) and O₂ molecules.", "Magnetism: no moments.", "r²SCAN had relaxed the crystal to 10.93 Å³ per atom.", "Band gap (PBE0): 5.72 eV, indirect, from a point near k = (0.29, 0, −0.28) to the zone-boundary point k = (0, 0.5, 0). The least direct gap is 5.80 eV, at the zone-boundary point k = (0, 0.5, 0). On this structure r²SCAN's gap is 3.88 eV, from the zone-boundary point k = (0.5, 0, 0) to the zone-boundary point k = (0, 0.5, 0), and its least direct gap is 3.97 eV. Here k is in the reciprocal axes of the conventional cell."]}, "run_times": {"this_calculation": ["r²SCAN single point, 4 runs (12 atoms): from 3 s (36 k-points) to 16 s (72 k-points, spin-polarised) on 4 vCPUs (Intel Xeon), summing to 42 s.", "r²SCAN relaxation (12 atoms, 72 k-points, 6 steps): 22 s on 4 vCPUs (Intel Xeon).", "PBE0 relaxation (12 atoms, 36 k-points, 6 steps): 77 s on 16 vCPUs (Intel Xeon).", "r²SCAN single point with band energies (12 atoms, 72 k-points, bands at 140 k-points): 17 s on 16 vCPUs (Intel Xeon).", "r²SCAN single point with band energies, 2 runs (12 atoms, 72 k-points): 5 s (bands at 10 k-points) and 6 s (bands at 39 k-points) on 4 vCPUs (Intel Xeon).", "PBE0 single point with band energies (12 atoms, 48 k-points, bands at 5 k-points): 28 s on 16 vCPUs (Intel Xeon).", "Together these used 38 vCPU-minutes."]}}